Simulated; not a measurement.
{"formula": "InCl4", "space_group": "C2/m", "property": "relaxed structure and formation energy", "method": {"name": "r²SCAN+rVV10", "program": "dft", "known_error": "On layered crystals in our tests, it missed measured formation enthalpies by 0.08 eV per atom and volumes by 1.9% on average. Its competing phases and elements may have used any of our builds. Put on one zero, their energies agreed within 0.13 meV per atom in nine of ten, but about one magnetic run in fifty ended in another state."}, "notes": ["A learned potential took the relaxation's first steps, and DFT finished it. No distortion of lower symmetry was looked for, except any that an order of spins or orbitals brings, so the crystal may be unstable against one.", "The hull is built from a list of measured and predicted phases of these elements, in the same method. Most of those were relaxed by a learned potential and then loosely by DFT, which in a few left the potential's cell as it was.", "A label such as Cl1 counts that element's sites, in the structure's order.", "The formation energy is relative to fcc In and Cl₂ molecules.", "Our list of phases has no other structure of this formula, so none was compared.", "The gap of a halide in r²SCAN+rVV10 is typically 25 to 35% too narrow, by our tests."], "structure": {"cell": {"a": 6.423, "b": 11.093, "c": 8.85, "beta": 101.52}, "sites": [["In", "4g", 0, 0.1674, 0], ["Cl", "4i", 0.1036, 0, 0.835], ["Cl", "4i", 0.349, 0, 0.5114], ["Cl", "8j", 0.1318, 0.3229, 0.8326]], "relaxed_in": "r²SCAN+rVV10", "before_relaxation": {"source": "a calculated one from the Open Quantum Materials Database", "space_group": "C2/m", "cell": {"a": 6.52, "b": 11.224, "c": 9.228, "beta": 98.91}, "sites": [["In", "4g", 0, 0.1677, 0], ["Cl", "4i", 0.1087, 0, 0.8406], ["Cl", "4i", 0.3592, 0, 0.5287], ["Cl", "8j", 0.1448, 0.3216, 0.8397]]}}, "values": {"formation_energy_eV_per_atom": -1.174, "energy_above_hull_meV_per_atom": 36, "cohesive_energy_eV_per_atom": 2.75, "band_gap_eV": 3.01, "gap_is_direct": false, "least_direct_gap_eV": 3.03, "density_g_per_cm3": 2.76, "volume_Å3_per_atom": 30.89, "magnetic_order": "none", "dimensions_of_bonding": 2, "is_polar": false, "nearest_neighbours_Å": {"Cl–Cl": 1.99, "In–Cl": 2.53}, "neighbours": {"In": "6 Cl at 2.53 Å [InCl₆ octahedron, angles 86 to 94°]", "Cl1": "2 In at 2.53 Å (94° apart)", "Cl2": "1 Cl at 1.99 Å", "Cl3": "2 In at 2.53 Å (94° apart)"}, "shortest_distances_of_other_pairs_Å": {"In–In": 3.7}, "lowest_mixture_of_other_formulas": [{"formula": "InCl3", "space_group": "C2/m", "share_of_atoms": 0.8, "formation_energy_eV_per_atom": -1.461, "structure_is_by_analogy": true}, {"formula": "Cl2", "space_group": "Cmce", "share_of_atoms": 0.2, "formation_energy_eV_per_atom": -0.207, "structure_is_from": "the Materials Project"}], "energy_above_that_mixture_meV_per_atom": 36}, "notes_on_the_results": {"notes": ["Through its 6 Cl, In shares edges with 3 In.", "The strongest bonds, judged by their lengths, form layers and separate Cl₂ groups, and the shortest contact between those is Cl–Cl at 3.53 Å.", "No moments survive from a start with parallel spins.", "The band gap is indirect, from a point near k = (0.31, 0, −0.25) to a point near k = (0.49, 0, −0.04). At their nearest, the two edges' k-points lie 0.26 Å⁻¹ apart. The least direct gap lies at a point near k = (0.48, 0, −0.06). Here k is in the reciprocal axes of the conventional cell."]}, "run_times": {"relaxation_and_ground_state": ["The learned potential PET-MAD, first guess at the structure, which DFT may not use (10 atoms): 14 s on 4 vCPUs (AMD EPYC).", "r²SCAN+rVV10 single point (10 atoms, 30 k-points, spin-polarised): 17 s on 4 vCPUs (Intel Xeon).", "r²SCAN+rVV10 relaxation, 2 runs (10 atoms): 16 s (30 k-points, 8 steps) and 22 s (144 k-points, 2 steps) on 16 vCPUs (Intel Xeon).", "r²SCAN+rVV10 single point with band energies (10 atoms, 30 k-points, bands at 66 k-points): 11 s on 16 vCPUs (Intel Xeon).", "r²SCAN+rVV10 single point with band energies (10 atoms, 30 k-points, bands at 32 k-points): 17 s on 4 vCPUs (Intel Xeon).", "Together these used 16 vCPU-minutes."]}}